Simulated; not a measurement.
{"formula": "Ru2HfSi", "space_group": "Fm-3m", "property": "point defect", "of": {"defect": "Ge on Si's site"}, "method": {"name": "r²SCAN supercell at one k-point, searched from several starting structures in PBEsol, corrected for its size, and set against HSE06's band edges", "program": "VASP 6.6.1, with our DFT code for the band edges and the permittivity, and pydefect 0.10.1 for the correction"}, "notes": ["An electron that might trap itself beside it wasn't sought. Only the nearest neighbours are listed, so longer bonds may be left out.", "The remaining notes are on the crystal's structure and ground state.", "In an intermetallic compound, boride, carbide or silicide of a transition metal, the gap in r²SCAN can be too wide as well as too narrow."], "caution": "Some of these results are doubtful; see the notes after them.", "values": {"host_band_gap_eV": 0.84, "stable_charges": [0], "transition_levels": [], "formation_energy_with_fermi_level_at_valence_band_top_eV": {"0": -0.06}, "formation_energy_with_fermi_level_in_mid_gap_eV": -0.06, "growth_for_these_energies": {"favours_the_defect": "most", "chemical_potentials_from_elements_at_0_K_eV": {"Ge": -0.43, "Si": -1.03}, "in_equilibrium_with": ["solid Ru₂HfGe from the Materials Project"]}}, "structure": {"cell": {"a": 6.146}, "sites": [["Ru", "8c", 0.25, 0.25, 0.25], ["Hf", "4a", 0, 0, 0], ["Si", "4b", 0.5, 0.5, 0.5]], "relaxed_in": "r²SCAN", "starting_structure": "a calculated one from the Open Quantum Materials Database"}, "ground_state": {"method": "r²SCAN", "program": "our DFT code", "energy_above_hull_meV_per_atom": 0, "magnetic_order": "none"}, "notes_on_the_results": {"notes": ["Charges from +2 to −2 were calculated, in a supercell of 52 atoms whose images lie 9.7 Å apart. There, at one mean-value k-point, away from Γ, VASP relaxed 15 defect structures with PBEsol, and then, with r²SCAN, the best at each charge that the defect held. A relaxation stops, often at its first step in the second functional, once it is predicted to gain under 4 meV more in the first or 8 meV in the second, and that gain is counted. One that runs out of steps may have up to 50 meV left. The size correction (after Kumagai and Oba) uses a static permittivity of 54. Across a direct gap of only 0.43 eV that permittivity may be too large, and so the correction too small.", "Aligned by the mean electrostatic potential, HSE06's valence-band top lies 0.17 eV below r²SCAN's, and its conduction-band bottom 0.32 eV above r²SCAN's, whose gap is 0.35 eV with the supercell's settings. These values leave out spin–orbit coupling, which narrows the ground state's gap by 0.04 eV. Unless it is said below, a deep level stays put while those edges move, so its depth changes by that edge's shift.", "The defect is neutral at every Fermi level, with no level in the gap.", "At a charge of 0, it has 8 Ru at 2.68 Å and 6 Hf at 3.07 Å, where Si had 8 Ru at 2.66 Å and 6 Hf at 3.07 Å.", "When neutral it costs about nothing, so it mixes freely with the host."], "on_the_method": {"known_error": "This sort of defect wasn't checked systematically, but donors' levels deeper than 0.1 eV were 0.4 eV from measured ones on average, and anion vacancies' 0.6 eV; formation energies were 0.5 eV off for Schottky and Frenkel pairs, nearly all in halides, and a like calculation of neutral oxygen vacancies was 0.8 eV off."}}, "run_times": {"this_property": ["Our DFT code, r²SCAN single point (4 atoms, 6×6×6 k-mesh): 5 s on 4 vCPUs (Intel Xeon).", "Our DFT code, HSE06 single point (4 atoms, 6×6×6 k-mesh): 8 s on 16 vCPUs (Intel Xeon).", "Our DFT code, r²SCAN single point with band energies (4 atoms, 7×7×7 k-mesh, bands at 4 k-points): 5 s on 4 vCPUs (Intel Xeon).", "Our DFT code, r²SCAN DFPT Γ-point phonons, permittivity and Born charges with their ground state (4 atoms, 9×9×9 k-mesh, 14×14×14 k-mesh for the density and further k-points of its own for the field's response): 35 s on 4 vCPUs (AMD EPYC).", "pydefect, finite-size charge corrections, 12 runs: 2 to 3 s each on 4 vCPUs (AMD EPYC), summing to 29 s.", "Its runs, timed or not, include those on the perfect crystal, and any on an element, but not those behind its hull of competing phases."]}}